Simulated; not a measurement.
{"formula": "SrCaSi", "space_group": "P4/nmm", "property": "electric field gradients and quadrupole couplings", "method": {"name": "r²SCAN", "program": "dft", "known_error": "In our tests on 74 crystals, 83 quadrupole couplings of various elements lay typically 10% from the measured ones, and within 25% four times in five, though small ones can be far off."}, "notes": ["The gradients are for atoms at rest. Vzz is the tensor's principal value of largest size. A coupling is the size of eQVzz/h, for the isotope's tabulated quadrupole moment Q (Stone, IAEA, INDC(NDS)-0833, 2021)."], "structure": {"origin_choice": 2, "cell": {"a": 4.928, "c": 7.738}, "sites": [["Sr", "2c", 0.25, 0.25, 0.3659], ["Ca", "2a", 0.75, 0.25, 0], ["Si", "2c", 0.25, 0.25, 0.772]], "relaxed_in": "r²SCAN", "starting_structure": "a calculated one from the Alexandria database"}, "values": {"sites": {"Sr": {"Vzz_1e21_V_per_m2": 1.05, "asymmetry": 0.0, "isotope": "87Sr", "quadrupole_coupling_size_MHz": 7.77, "highest_NQR_line_MHz": 1.29}, "Ca": {"Vzz_1e21_V_per_m2": 0.34, "asymmetry": 0.0, "Vzz_axis": "along c", "isotope": "43Ca", "quadrupole_coupling_size_MHz": 0.332, "highest_NQR_line_MHz": 0.071}, "Si": {"Vzz_1e21_V_per_m2": 0.48, "asymmetry": 0.0}}}, "ground_state": {"method": "r²SCAN", "program": "dft", "energy_above_hull_meV_per_atom": 52, "magnetic_order": "none"}, "notes_on_the_results": {"notes": ["The remaining notes are on the crystal's structure and ground state.", "The crystal lies 52 meV per atom above another structure of this formula, a measured one (COD 1528697) in space group Pnma.", "At its size, the gap in r²SCAN is typically 20 to 40% too narrow, by our tests, and can be under half the real one."]}, "run_times": {"this_property": ["r²SCAN single point with electric field gradients (6 atoms, 192 k-points): 6 s on 4 vCPUs (AMD EPYC)."]}}